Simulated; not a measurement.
{"formula": "CaLa2In2", "space_group": "P4/mbm", "property": "relaxed structure and formation energy", "method": {"name": "r²SCAN", "program": "dft", "known_error": "On alloys and other crystals with few anions or none in our tests, it missed measured formation enthalpies by 0.05 eV per atom and volumes by 1.5% on average. Its competing phases and elements may have used any of our builds. Put on one zero, their energies agreed within 0.13 meV per atom in nine of ten, but about one magnetic run in fifty ended in another state."}, "notes": ["A learned potential took the relaxation's first steps, and DFT finished it. No distortion of lower symmetry was looked for, except any that an order of spins or orbitals brings, so the crystal may be unstable against one.", "The hull is built from a list of measured and predicted phases of these elements, in the same method. Most of those were relaxed by a learned potential and then loosely by DFT, which in a few left the potential's cell as it was.", "The states at the Fermi level are averaged over about 0.1 eV.", "The formation energy is relative to fcc Ca, double hcp La and tetragonal In.", "Our list of phases has no other structure of this formula, so none was compared.", "r²SCAN can give a metal moments that are too large, or that the real one lacks, and can choose the wrong order."], "caution": "Some of these results are doubtful; see the notes after them.", "structure": {"cell": {"a": 8.631, "c": 4.538}, "sites": [["Ca", "2a", 0, 0, 0], ["La", "4h", 0.1727, 0.6727, 0.5], ["In", "4g", 0.3768, 0.8768, 0]], "relaxed_in": "r²SCAN", "before_relaxation": {"source": "a calculated one from the Alexandria database", "space_group": "P4/mbm", "cell": {"a": 8.706, "c": 4.438}, "sites": [["Ca", "2a", 0, 0, 0], ["La", "4h", 0.1727, 0.6727, 0.5], ["In", "4g", 0.3759, 0.8759, 0]]}}, "values": {"formation_energy_eV_per_atom": -0.556, "energy_above_hull_meV_per_atom": 49, "cohesive_energy_eV_per_atom": 3.5, "band_gap_eV": 0.0, "states_at_fermi_level_per_eV_per_atom": 0.74, "unenhanced_sommerfeld_coefficient_mJ_per_K2_per_mol_of_atoms": 1.74, "density_g_per_cm3": 5.38, "volume_Å3_per_atom": 33.8, "magnetic_order": "ferromagnetic", "kind_of_order_is_decided_in_this_method": false, "net_moment_μB_per_formula_unit": 1.06, "dimensions_of_bonding": 3, "is_polar": false, "nearest_neighbours_Å": {"In–In": 3.01, "La–In": 3.37, "Ca–In": 3.42}, "neighbours": {"Ca": "4 In at 3.42 Å and 8 La at 3.92 Å [distorted cuboctahedron]", "La": "6 In (2 at 3.37 and 4 at 3.44 Å) and 4 Ca at 3.92 Å", "In": "1 In at 3.01 Å, 6 La (2 at 3.37 and 4 at 3.44 Å) and 2 Ca at 3.42 Å"}, "lowest_mixture_of_other_formulas": [{"formula": "CaLaIn", "space_group": "P6_3/mmc", "share_of_atoms": 0.6, "formation_energy_eV_per_atom": -0.569, "structure_is_from": "OQMD"}, {"formula": "LaIn", "space_group": "I4/mmm", "share_of_atoms": 0.4, "formation_energy_eV_per_atom": -0.66, "structure_is_from": "our own calculations"}], "energy_above_that_mixture_meV_per_atom": 49}, "notes_on_the_results": {"notes": ["A rougher run with slight opposed spins ended close enough in energy to parallel spins that those may not be the lowest, so the kind of order isn't decided."]}, "run_times": {"relaxation_and_ground_state": ["The learned potential PET-MAD, first guess at the structure, which DFT may not use (10 atoms): 16 s on 4 vCPUs (AMD EPYC).", "r²SCAN single point, 9 runs (10 atoms): from 7 s (90 k-points, light settings) to 83 s (90 k-points, spin-polarised, light settings) on 4 vCPUs (AMD EPYC), summing to 3.8 min.", "r²SCAN single point, 4 runs (spin-polarised): from 15 s (10 atoms, 252 k-points) to 34 s (20 atoms, 54 k-points, light settings) on 16 vCPUs (AMD EPYC), summing to 85 s.", "r²SCAN relaxation, 2 runs (10 atoms, 108 k-points): 9 s (4 steps) and 16 s (spin-polarised, 5 steps) on 16 vCPUs (AMD EPYC).", "r²SCAN single point with band energies (10 atoms, 252 k-points, bands at 93 k-points, spin-polarised): 24 s on 16 vCPUs (AMD EPYC).", "Together these used 52 vCPU-minutes."]}}